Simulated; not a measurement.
{"formula": "Mg3Pd4Si", "space_group": "I4/mmm", "property": "electric field gradients and quadrupole couplings", "method": {"name": "r²SCAN", "program": "our DFT code", "known_error": "In our tests on 74 crystals, 83 quadrupole couplings of various elements lay typically 10% from the measured ones, and within 25% four times in five, though small ones can be far off."}, "notes": ["The gradients are for atoms at rest. Vzz is the tensor's principal value of largest size. A coupling is the size of eQVzz/h, for the isotope's tabulated quadrupole moment Q (Stone, IAEA, INDC(NDS)-0833, 2021). A site's number counts its element's sites in the structure's order.", "The gradient at Pd is what is left of large parts that cancel. In our repeats of gradients over 0.3 × 10²¹ V/m² that passed our other checks, our DFT code's and VASP's sizes differed by over a quarter at 3 of 36 sites of Pd and 12 of 55 of Pt."], "caution": "Some of these results are doubtful; see the notes after them.", "values": {"sites": {"Mg1": {"Vzz_1e21_V_per_m2": -0.57, "asymmetry": 0.0, "Vzz_axis": "along c", "isotope": "25Mg", "quadrupole_coupling_size_MHz": 2.73, "highest_NQR_line_MHz": 0.818}, "Mg2": {"Vzz_1e21_V_per_m2": -0.05, "asymmetry": 0.0, "Vzz_axis": "along c", "isotope": "25Mg", "quadrupole_coupling_size_MHz": 0.249, "highest_NQR_line_MHz": 0.075}, "Pd": {"Vzz_1e21_V_per_m2": -1.39, "asymmetry": 0.64, "isotope": "105Pd", "quadrupole_coupling_size_MHz": 22.1, "highest_NQR_line_MHz": 6.22}, "Si": {"Vzz_1e21_V_per_m2": 0.51, "asymmetry": 0.0}}}, "structure": {"cell": {"a": 4.312, "c": 12.956}, "sites": [["Mg", "2a", 0, 0, 0], ["Mg", "4e", 0, 0, 0.2503], ["Pd", "8g", 0, 0.5, 0.1151], ["Si", "2b", 0, 0, 0.5]], "relaxed_in": "r²SCAN", "starting_structure": "a calculated one from the Alexandria database"}, "ground_state": {"method": "r²SCAN", "program": "our DFT code", "energy_above_hull_meV_per_atom": 22, "magnetic_order": "none"}, "notes_on_the_results": {"notes": ["At Mg2, a coarser mesh of k-points changes the gradient by 11%.", "At Pd and Si, a coarser mesh of k-points may change the gradient by up to a quarter, or by 0.04 × 10²¹ V/m² where it is small."]}, "run_times": {"this_property": ["Our DFT code, r²SCAN single point with electric field gradients (8 atoms, 3,200 k-points): 10 s on 16 vCPUs (AMD EPYC).", "Our DFT code, r²SCAN single point with electric field gradients (8 atoms, 1,728 k-points): 21 s on 4 vCPUs (AMD EPYC).", "Together these used 4.1 vCPU-minutes."]}}